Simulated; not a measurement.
{"formula": "AsS2", "space_group": "P-1", "property": "electric field gradients and quadrupole couplings", "method": {"name": "r²SCAN+rVV10", "program": "dft", "known_error": "In our tests on 74 crystals, 83 quadrupole couplings of various elements lay typically 10% from the measured ones, and within 25% four times in five, though small ones can be far off."}, "notes": ["The gradients are for atoms at rest. Vzz is the tensor's principal value of largest size. A coupling is the size of eQVzz/h, for the isotope's tabulated quadrupole moment Q (Stone, IAEA, INDC(NDS)-0833, 2021). A site's number counts its element's sites in the structure's order.", "The remaining notes are on the crystal's structure and ground state.", "The gap in r²SCAN+rVV10 is typically 20 to 30% too narrow, by our tests."], "caution": "Some of these results are doubtful; see the notes after them.", "structure": {"cell": {"a": 3.878, "b": 5.65, "c": 7.351, "alpha": 68.69, "beta": 75.16, "gamma": 83.05}, "sites": [["As", "2i", 0.2328, 0.427, 0.2235], ["S", "2i", 0.2674, 0.7641, 0.9393], ["S", "2i", 0.4727, 0.3548, 0.6394]], "relaxed_in": "r²SCAN+rVV10", "starting_structure": "a calculated one from the Alexandria database"}, "values": {"sites": {"As": {"Vzz_1e21_V_per_m2": -16.4, "asymmetry": 0.24, "Vzz_axis": "at 31° to its shortest bond (to S)", "isotope": "75As", "quadrupole_coupling_size_MHz": 123, "highest_NQR_line_MHz": 62.2}, "S1": {"Vzz_1e21_V_per_m2": -15.0, "asymmetry": 0.68, "isotope": "33S", "quadrupole_coupling_size_MHz": 25.2, "highest_NQR_line_MHz": 13.5}, "S2": {"Vzz_1e21_V_per_m2": 20.1, "asymmetry": 0.93, "isotope": "33S", "quadrupole_coupling_size_MHz": 33.7, "highest_NQR_line_MHz": 19.1}}}, "ground_state": {"method": "r²SCAN+rVV10", "program": "dft", "energy_above_hull_meV_per_atom": 78, "magnetic_order": "none"}, "notes_on_the_results": {"notes": ["By Löwdin's projections, As's p orbital along the axis of Vzz holds 1.03 electrons, and the two across it 0.81 each on average. These counts move charge from anions to cations, so they compare only between sites with like neighbours, and to about 0.03 electron. In our tests such counts followed large changes of a gradient, but not always those of about 10%.", "Where the asymmetry is near 1, Vzz's sign and axis say little.", "The remaining notes are on the crystal's structure and ground state.", "Another structure of this formula, one from OQMD in space group C2, whose strongest bonds, judged by their lengths, form layers, lies 62 meV per atom below the crystal.", "Another structure of this formula, one from the Materials Project in space group P2_1, lies 59 meV per atom below the crystal."]}, "run_times": {"this_property": ["r²SCAN+rVV10 single point with electric field gradients (6 atoms, 300 k-points): 6 s on 16 vCPUs (AMD EPYC).", "r²SCAN+rVV10 single point (6 atoms, 300 k-points): 9 s on 16 vCPUs (AMD EPYC).", "Together these used 4.0 vCPU-minutes."]}}